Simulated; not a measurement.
{"formula": "ScMgGe", "space_group": "Pnma", "property": "Bader charges", "method": {"name": "r²SCAN, with Bader's analysis of the density", "program": "our DFT code", "known_error": "In our tests on over 100 crystals, our DFT code's and VASP's mean charges of an element differed by 0.01 e in the median, and by about 0.3 e at most, in perchlorates, where our DFT code's match a calculation with all the electrons."}, "notes": ["A Bader charge is not an oxidation state: in a salt it's usually smaller, and in an alloy it also counts how the atoms share the space.", "Our own script averages the atoms' charges, and gives any maximum of the density on a bond between two like atoms of a non-metal or metalloid to those atoms.", "Electrons between the atoms, as in an electride, count as an atom's unless the density has a maximum there."], "caution": "The crystal's structure or ground state is in some doubt; see the notes after the results.", "structure": {"cell": {"a": 6.858, "b": 4.082, "c": 8.367}, "sites": [["Sc", "4c", 0.0347, 0.25, 0.1707], ["Mg", "4c", 0.1435, 0.25, 0.5599], ["Ge", "4c", 0.251, 0.25, 0.8701]], "relaxed_in": "r²SCAN", "starting_structure": "a calculated one from the Alexandria database"}, "values": {"mean_charges_e": {"Sc": 1.43, "Mg": 1.49, "Ge": -2.91}, "mean_basin_volumes_Å3": {"Sc": 13.3, "Mg": 6.7, "Ge": 38.6}}, "ground_state": {"method": "r²SCAN", "program": "our DFT code", "energy_above_hull_meV_per_atom": 33, "magnetic_order": "ferromagnetic"}, "notes_on_the_results": {"notes": ["The remaining notes are on the crystal's structure and ground state.", "DFT often gives a metal weak moments that the real one lacks, so this one's may not be real."]}, "run_times": {"this_property": ["Our DFT code, r²SCAN single point with Bader charges (12 atoms, 360 k-points, spin-polarised): 49 s on 16 vCPUs (AMD EPYC)."]}}